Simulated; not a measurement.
{"formula": "BaSrAu4", "space_group": "P6/mmm", "property": "band gap", "method": {"name": "HSE06, without phonons or spin–orbit coupling", "program": "dft", "known_error": "In our tests HSE06 closed several narrow gaps, of up to 0.3 eV, and an optical one of 0.75 eV. A zero can also be false where the real crystal has a lower symmetry."}, "structure": {"cell": {"a": 4.794, "c": 8.109}, "sites": [["Ba", "1a", 0, 0, 0], ["Sr", "1b", 0, 0, 0.5], ["Au", "4h", "1/3", "2/3", 0.2694]], "relaxed_in": "r²SCAN", "starting_structure": "a guess, made by putting other elements into another crystal's structure, and relaxing or resizing it with learned potentials"}, "values": {"band_gap_eV": 0.0, "band_gap_with_spin_orbit_eV": null}, "ground_state": {"method": "r²SCAN", "program": "dft", "energy_above_hull_meV_per_atom": 3, "band_gap_eV": 0.0, "band_gap_with_spin_orbit_eV": 0.0, "magnetic_order": "none"}, "notes_on_the_results": {"notes": ["HSE06 with spin–orbit coupling wasn't run, since so plain a metal would have no gap with it either."]}, "run_times": {"this_property": ["HSE06 single point with band energies (6 atoms, 144 k-points, bands at 2 k-points): 25 s on 16 vCPUs (AMD EPYC)."]}}